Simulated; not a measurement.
{"formula": "Ba3TiNb4O15", "space_group": "Pc", "property": "electric field gradients and quadrupole couplings", "method": {"name": "r²SCAN", "program": "dft", "known_error": "In our tests on 74 crystals, 83 quadrupole couplings of various elements lay typically 10% from the measured ones, and within 25% four times in five, though small ones can be far off."}, "notes": ["The gradients are for atoms at rest. Vzz is the tensor's principal value of largest size. A coupling is the size of eQVzz/h, for the isotope's tabulated quadrupole moment Q (Stone, IAEA, INDC(NDS)-0833, 2021). A site's number counts its element's sites in the structure's order.", "The remaining notes are on the crystal's structure and ground state.", "The gap in r²SCAN is typically 20 to 30% too narrow, by our tests."], "caution": "Some of these results are doubtful; see the notes after them.", "structure": {"cell": {"a": 4.03, "b": 12.575, "c": 12.589, "beta": 90}, "sites": [["Ba", "2a", 0, 0.0576, 0], ["Ba", "2a", 0.0042, 0.3999, 0.348], ["Ba", "2a", 0.987, 0.2473, 0.6518], ["Ti", "2a", 0.4637, 0.1746, 0.4456], ["Nb", "2a", 0.4665, 0.3258, 0.8743], ["Nb", "2a", 0.4734, 0.0363, 0.7373], ["Nb", "2a", 0.473, 0.4624, 0.5853], ["Nb", "2a", 0.555, 0.2472, 0.1595], ["O", "2a", 0.0068, 0.0404, 0.7277], ["O", "2a", 0.0073, 0.3275, 0.8594], ["O", "2a", 0.0083, 0.4579, 0.5735], ["O", "2a", 0.011, 0.2468, 0.1525], ["O", "2a", 0.0232, 0.1765, 0.4457], ["O", "2a", 0.5048, 0.2403, 0.9961], ["O", "2a", 0.5039, 0.3885, 0.719], ["O", "2a", 0.5058, 0.0312, 0.3723], ["O", "2a", 0.5055, 0.1814, 0.7899], ["O", "2a", 0.5074, 0.0919, 0.1472], ["O", "2a", 0.5077, 0.4039, 0.16], ["O", "2a", 0.508, 0.4656, 0.9357], ["O", "2a", 0.5081, 0.1081, 0.5815], ["O", "2a", 0.5091, 0.3227, 0.5081], ["O", "2a", 0.5125, 0.2521, 0.309]], "relaxed_in": "r²SCAN", "starting_structure": "a calculated one from the Alexandria database"}, "values": {"sites": {"Ba1": {"Vzz_1e21_V_per_m2": 9.66, "asymmetry": 0.29, "isotope": "137Ba", "quadrupole_coupling_size_MHz": 55.1, "highest_NQR_line_MHz": 27.9}, "Ba2": {"Vzz_1e21_V_per_m2": 7.49, "asymmetry": 0.61, "isotope": "137Ba", "quadrupole_coupling_size_MHz": 42.7, "highest_NQR_line_MHz": 22.7}, "Ba3": {"Vzz_1e21_V_per_m2": -2.53, "asymmetry": 0.36, "isotope": "137Ba", "quadrupole_coupling_size_MHz": 14.4, "highest_NQR_line_MHz": 7.38}, "Ti": {"Vzz_1e21_V_per_m2": 3.56, "asymmetry": 0.55, "isotope": "49Ti", "quadrupole_coupling_size_MHz": 21.3, "highest_NQR_line_MHz": 4.42}, "Nb1": {"Vzz_1e21_V_per_m2": 4.16, "asymmetry": 0.95, "Vzz_axis": "at 56° to its shortest bond (to O)", "isotope": "93Nb", "quadrupole_coupling_size_MHz": 32.2, "highest_NQR_line_MHz": 4.96}, "Nb2": {"Vzz_1e21_V_per_m2": -5.52, "asymmetry": 0.5, "Vzz_axis": "towards a neighbouring O", "isotope": "93Nb", "quadrupole_coupling_size_MHz": 42.7, "highest_NQR_line_MHz": 6.97}, "Nb3": {"Vzz_1e21_V_per_m2": -6.06, "asymmetry": 0.31, "Vzz_axis": "towards a neighbouring O", "isotope": "93Nb", "quadrupole_coupling_size_MHz": 46.9, "highest_NQR_line_MHz": 7.75}, "Nb4": {"Vzz_1e21_V_per_m2": -3.57, "asymmetry": 0.67, "Vzz_axis": "at 82° to its shortest bond (to O)", "isotope": "93Nb", "quadrupole_coupling_size_MHz": 27.6, "highest_NQR_line_MHz": 4.43}, "O1": {"Vzz_1e21_V_per_m2": -1.39, "asymmetry": 0.99, "isotope": "17O", "quadrupole_coupling_size_MHz": 0.862, "highest_NQR_line_MHz": 0.228}, "O2": {"Vzz_1e21_V_per_m2": 1.51, "asymmetry": 0.91, "isotope": "17O", "quadrupole_coupling_size_MHz": 0.932, "highest_NQR_line_MHz": 0.25}, "O3": {"Vzz_1e21_V_per_m2": 1.58, "asymmetry": 0.87, "isotope": "17O", "quadrupole_coupling_size_MHz": 0.976, "highest_NQR_line_MHz": 0.264}, "O4": {"Vzz_1e21_V_per_m2": -1.21, "asymmetry": 0.63, "isotope": "17O", "quadrupole_coupling_size_MHz": 0.748, "highest_NQR_line_MHz": 0.21}, "O5": {"Vzz_1e21_V_per_m2": -1.46, "asymmetry": 0.28, "isotope": "17O", "quadrupole_coupling_size_MHz": 0.902, "highest_NQR_line_MHz": 0.266}, "O6": {"Vzz_1e21_V_per_m2": 1.71, "asymmetry": 0.41, "isotope": "17O", "quadrupole_coupling_size_MHz": 1.06, "highest_NQR_line_MHz": 0.309}, "O7": {"Vzz_1e21_V_per_m2": 2.29, "asymmetry": 0.25, "isotope": "17O", "quadrupole_coupling_size_MHz": 1.42, "highest_NQR_line_MHz": 0.42}, "O8": {"Vzz_1e21_V_per_m2": 1.81, "asymmetry": 0.68, "isotope": "17O", "quadrupole_coupling_size_MHz": 1.12, "highest_NQR_line_MHz": 0.312}, "O9": {"Vzz_1e21_V_per_m2": 2.64, "asymmetry": 0.28, "isotope": "17O", "quadrupole_coupling_size_MHz": 1.63, "highest_NQR_line_MHz": 0.482}, "O10": {"Vzz_1e21_V_per_m2": 2.05, "asymmetry": 0.13, "isotope": "17O", "quadrupole_coupling_size_MHz": 1.27, "highest_NQR_line_MHz": 0.379}, "O11": {"Vzz_1e21_V_per_m2": -1.04, "asymmetry": 0.84, "isotope": "17O", "quadrupole_coupling_size_MHz": 0.646, "highest_NQR_line_MHz": 0.175}, "O12": {"Vzz_1e21_V_per_m2": 2.1, "asymmetry": 0.85, "isotope": "17O", "quadrupole_coupling_size_MHz": 1.3, "highest_NQR_line_MHz": 0.352}, "O13": {"Vzz_1e21_V_per_m2": 2.42, "asymmetry": 0.53, "isotope": "17O", "quadrupole_coupling_size_MHz": 1.5, "highest_NQR_line_MHz": 0.428}, "O14": {"Vzz_1e21_V_per_m2": 2.49, "asymmetry": 0.53, "isotope": "17O", "quadrupole_coupling_size_MHz": 1.54, "highest_NQR_line_MHz": 0.44}, "O15": {"Vzz_1e21_V_per_m2": 1.53, "asymmetry": 0.81, "isotope": "17O", "quadrupole_coupling_size_MHz": 0.946, "highest_NQR_line_MHz": 0.258}}}, "ground_state": {"method": "r²SCAN", "program": "dft", "energy_above_hull_meV_per_atom": 15, "magnetic_order": "none"}, "notes_on_the_results": {"notes": ["By Löwdin's projections, Nb1's d orbitals hold 3.02 electrons, and dxy + dx²−y² − (dxz + dyz)/2 − dz² is +0.05, with z along the axis of Vzz; Nb2's d orbitals hold 3.03 electrons, and dxy + dx²−y² − (dxz + dyz)/2 − dz² is +0.01, with z along the axis of Vzz; Nb3's d orbitals hold 3.03 electrons, and dxy + dx²−y² − (dxz + dyz)/2 − dz² is −0.02, with z along the axis of Vzz. These counts move charge from anions to cations, so they compare only between sites with like neighbours, and to about 0.03 electron. A positive imbalance makes Vzz more positive, but uneven p orbitals, which aren't counted, often outweigh it.", "Where the asymmetry is near 1, Vzz's sign and axis say little."]}, "run_times": {"this_property": ["r²SCAN single point with electric field gradients (46 atoms, 81 k-points): 98 s on 16 vCPUs (Intel Xeon).", "r²SCAN single point (46 atoms, 81 k-points): 2.5 min on 16 vCPUs (Intel Xeon).", "Together these used 65 vCPU-minutes."]}}